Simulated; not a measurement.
{"property": "capture of carriers at a defect's level", "host": "monoclinic HfO₂", "formula": "HfO2", "space_group": "P2_1/c", "defect": "Ba on a site of Hf next to an interstitial F", "symbol": "Ba_Hf–F_i", "level": "(0/-1)", "series": ["Capture at the levels of Ba_Hf–F_i in monoclinic HfO₂", "Capture at the (0/-1) level of Ba_Hf in monoclinic HfO₂, alone and with a neighbouring defect", "Capture at the (0/-1) level of F_i in monoclinic HfO₂, alone and with a neighbouring defect"], "method": "Every value is calculated by DFT, and not measured, in our plane-wave PAW DFT code. Each is under its method's name: the screened hybrid HSE06; DD-r²SCAN, which is r²SCAN with a share of 1/ε∞ = 0.22 of unscreened exact exchange; the middle-range hybrid HISS; or plain r²SCAN, whose gap is too narrow. The cell has 144 sites, on r²SCAN's lattice, with one mean-value k-point and smooth cutoffs centred on 510 eV (HSE06 and HISS) and 570 eV (DD-r²SCAN and r²SCAN). Each charge's start came from a search of many sites, shapes and spins in r²SCAN and HSE06, on an earlier build. HSE06 relaxed those starts. To find two states that a downhill path joins, one charge's structure is then given the other charge and relaxed. Each method relaxed both states at those spins, and followed each along the line through the minima, with closed shells kept unpolarised. Lower electronic states were searched for at both minima's structures, and not at the other points. The points take a looser SCF tolerance than the default, which moved a test's energy by under 0.2 meV. Where the carrier leaves its orbital on the defect, the difference of the two curves is extended as a straight line. Levels have Kumagai and Oba's correction (Phys. Rev. B 89, 195205), and count from that method's own band edges. The ions beyond the cell are added, as a second vibration that a point charge displaces, to the relaxation energies, Huang–Rhys factors, light, barriers and cross-sections. Cross-sections follow Alkauskas, Yan and Van de Walle (Phys. Rev. B 90, 075202), on each method's anharmonic curves. All take HSE06's electron–phonon coupling with the bands within 26 meV of the edge, uncorrected for the cell's charge, and a point charge's Sommerfeld factor at HSE06's harmonic mean mass. That analysis is by our own code. There is no spin–orbit coupling, dispersion term, vibrational entropy or narrowing of the gap by vibrations.", "lab_check": {"result": "This kind missed most of the marks that were set before it was compared with measurements. Only its levels passed. The figures are HSE06's, mostly for Si, Ge and GaN, and no gate oxide or silicon nitride was checked.", "levels": "Passed in HSE06 and DD-r²SCAN, and missed in the other two. 55 of 57 were found, and missed by 0.13 eV on average (10% of the gap), and by up to 0.67. DD-r²SCAN's missed by 0.13, HISS's by 0.18 and r²SCAN's by 0.28. Differences within a host missed by 0.14 eV, which is 90% of their mean size, though those over 0.2 eV had the right sign in 93% of pairs. The only three in oxides (Ga₂O₃ and ZnO) were all about 0.4 eV too shallow (34 to 71% of their depth). HSE06's gaps of GaN and AlN are 8% too narrow, and the other hybrids' 5 to 16% too wide. Oxides' gaps may be further off.", "relaxation_energies": "Missed. 20 were too large by 0.17 eV on average (53% of the measured mean), as an offset and not a factor, and the other hybrids' were larger still. In GaN about 0.07 eV of that comes from how the measured ones are defined. Changes within a host were good to 28%, and those over 0.1 eV had the right sign in 96% of pairs. Ten phonon energies were 37% too low, largely as they leave out the ions beyond the cell.", "light": "Missed. All 16 energies were too low, by 0.45 eV on average (17%; DD-r²SCAN's missed by 12% and HISS's by 11%) and by up to 1.3 in ZnO, though changes over 0.2 eV within a host all had the right sign. Ten widths in GaN were within 11% on average, but their order was unreliable.", "cross_sections": "Missed badly. 30 of 44 got a value. The 16 that release under three times their relaxation energy were off by a median factor of 10, and by up to 10⁵. The other 14 were off by a median factor of about 6,000, and by up to 10¹⁰ or more, nearly all too low, as were all 7 at attractive centres.", "barriers": "Missed. The cross-sections' own had a value for only 11, which missed by 0.02 eV on average, or as much as their size. Of the 16 classical barriers on the curves, 8 were under 0.1 eV, and the rest were 0.12 to 2.3 eV. So a high barrier or a small cross-section here doesn't show that the real capture is slow."}, "known_error": "A random sample, of 69 levels of 25 defects, was repeated in HSE06 in a cell about twice as large, at one k-point. In gaps over 2 eV the levels moved by 0.3% of the gap on average, the relaxation energies by 1.5% of their mean and the barriers by 5% of theirs. In narrower gaps those were 1.3%, 7% and 27%, the last mostly in a few cases. Cross-sections typically moved under twofold, but at worst by over 10⁵ (in Ge). By the later, fuller set of those repeats, about one in nine distances between the minima, and one in seven Huang–Rhys factors, moved by 10% or more. Searching 26 crossings in all coordinates changed their barriers by about 20% of their mean, and lowered 5 by over 0.1 eV. In a small cell, VASP's HSE06 repeated 172 sums of the two relaxation energies to 0.3% of their mean in the wider gaps, and to 0.5% in the narrower. In one more it ended in another electronic state, and was 55% higher. A barrier that rests on an extended curve is rough. Searching 61 defects again, with three times the random moves, found a lower state at 7 of their 183 stable charges (4%).", "definitions": "Q is the mass-weighted distance along the straight line from the higher charge's minimum (x = 0) to the lower's (x = 1). A charge's relaxation energy is its energy at the other's structure above its own minimum. Its phonon energy is from the cell's curvature along Q about that minimum, and its Huang–Rhys factor counts the phonons in its relaxation. A barrier on the curves is the least classical energy at which the two states meet, with the carrier at its band's edge. Tunnelling or a crossing off the line can make a real activation energy far lower, and a repulsive centre's field adds to it. Marcus's is (released − λ)²/4λ, for the mean relaxation energy λ, where the two are within twofold. A capture is inverted if it releases more than the final charge's relaxation energy. Light's energies are vertical ones, between the level and that band's edge. They're given where they lie in the gap and both charges keep the carrier on the defect, and don't show that it glows. A width is at half height, for a Gaussian. It takes one vibration along the line for all those in the cell, and so is narrower than they would give wherever soft and stiff ones both take part. A cross-section is for direct capture by many phonons alone, into one final structure, and is the coefficient over √(3kT/m), with the density-of-states mass. It leaves out capture through excited or hydrogen-like states, other vibrations, Auger capture and light, so a real one can be far larger. The carrier is taken to be in its band, though many oxides trap holes by themselves. A host's atom between the sites, with an empty site beside it, has sometimes just swung aside by about 1 Å, with its bonds whole. A small v is a vacancy.", "notes_with_values_in_HSE06_unless_they_name_another_method": ["In this host HSE06 traps a hole with no defect, about 0.11 eV from its band's edge. So a defect binds one only by as much as its level is deeper than that.", "Some of these results are doubtful; see the notes after them."], "band_gap_eV": {"HSE06": 5.72, "DD-r²SCAN": 6.58, "HISS": 6.58, "r²SCAN": 4.59}, "level_above_valence_band_eV": {"HSE06": 0.96, "DD-r²SCAN": 1.43, "HISS": 1.46, "r²SCAN": 0.36}, "distance_between_the_minima_u½Å": {"HSE06": 2.94, "DD-r²SCAN": 3.0, "HISS": 3.01, "r²SCAN": 2.61}, "longest_move_of_an_atom_Å": {"HSE06": 0.3, "DD-r²SCAN": 0.29, "HISS": 0.29, "r²SCAN": 0.25}, "part_of_each_relaxation_energy_from_ions_beyond_the_cell_eV": 0.28, "states": [{"charge": 0, "net_spin_μB": 1, "structure_in_HSE06": "One O lies between the sites, with 1 O at 1.45 Å, 3 Hf at 2.09 to 2.88 Å and 1 Ba at 2.70 Å. One F lies 0.97 Å from a 3-fold site of O, with 3 Hf at 2.17 to 2.67 Å, 6 O at 2.28 to 2.71 Å and 1 Ba at 2.39 Å. One Ba lies on a 7-fold site of Hf, with 1 F at 2.39 Å and 7 O at 2.39 to 2.70 Å.", "relaxation_is_a_rough_one_from_an_extended_curve_in": "HSE06, DD-r²SCAN and r²SCAN", "relaxation_energy_eV": {"HSE06": 1.06, "DD-r²SCAN": 1.24, "HISS": 1.33, "r²SCAN": 0.7}, "phonon_energy_meV": {"HSE06": 30, "DD-r²SCAN": 31, "HISS": 32, "r²SCAN": 24}, "Huang_Rhys_factor": {"HSE06": 29.0, "DD-r²SCAN": 34.0, "HISS": 36.0, "r²SCAN": 21.0}}, {"charge": -1, "net_spin_μB": 0, "structure_in_HSE06": "One O lies between the sites, with 1 O at 1.45 Å, 3 Hf at 2.10 to 2.84 Å and 1 Ba at 2.71 Å. One F lies 0.93 Å from a 3-fold site of O, with 3 Hf at 2.15 to 2.69 Å, 6 O at 2.27 to 2.77 Å and 1 Ba at 2.40 Å. One Ba lies on a 7-fold site of Hf, with 7 O at 2.39 to 2.71 Å and 1 F at 2.40 Å.", "relaxation_energy_eV": {"HSE06": 1.4, "DD-r²SCAN": 1.45, "HISS": 1.5, "r²SCAN": 1.08}, "phonon_energy_meV": {"HSE06": 33, "DD-r²SCAN": 34, "HISS": 35, "r²SCAN": 32}, "Huang_Rhys_factor": {"HSE06": 37.0, "DD-r²SCAN": 38.0, "HISS": 38.0, "r²SCAN": 29.0}}], "electron_capture": {"reaction": "Ba_Hf–F_i(0) + e⁻ → Ba_Hf–F_i(-1)", "centre": "neutral", "energy_released_eV": {"HSE06": 4.76, "DD-r²SCAN": 5.15, "HISS": 5.12, "r²SCAN": 4.22}, "Marcus's_barrier_eV": {"HSE06": "over 2.5", "DD-r²SCAN": "over 2.5", "HISS": 2.42, "r²SCAN": "over 2.5"}, "emitted_light_eV": {"HSE06": 3.36, "DD-r²SCAN": 3.7, "HISS": 3.62, "r²SCAN": 3.14}, "its_width_at_0_K_eV": {"HSE06": 0.59, "DD-r²SCAN": 0.58, "HISS": 0.59, "r²SCAN": 0.56}, "absorbed_light_that_frees_the_carrier_eV": {"HISS": 6.45}, "doubts_on_the_cross_section": "In HSE06 the capture releases over three times its relaxation energy, where one vibration gives far too little, and other routes usually take over.", "direct_multiphonon_cross_section_at_300_K_cm²": {"HSE06": "under 1e-24", "DD-r²SCAN": "under 1e-24", "HISS": "under 1e-24", "r²SCAN": "under 1e-24"}, "in_HSE06": {"coupling_eV_per_u½Å": 0.0099, "coupling_taken_at": "Ba_Hf–F_i(0)", "Sommerfeld_factor_at_300_K": 1.0}}, "hole_capture": {"reaction": "Ba_Hf–F_i(-1) + h⁺ → Ba_Hf–F_i(0)", "centre": "attractive", "energy_released_eV": {"HSE06": 0.96, "DD-r²SCAN": 1.43, "HISS": 1.46, "r²SCAN": 0.36}, "barrier_rests_on_an_extended_curve_in": "HSE06, DD-r²SCAN, HISS and r²SCAN", "barrier_on_the_curves_eV": {"HSE06": 0.0, "DD-r²SCAN": 0.01, "HISS": 0.0, "r²SCAN": 0.05}, "Marcus's_barrier_eV": {"HSE06": 0.01, "DD-r²SCAN": 0.0, "HISS": 0.0, "r²SCAN": 0.08}, "emitted_light_eV": {"HISS": 0.13}, "absorbed_light_that_frees_the_carrier_eV": {"HSE06": 2.36, "DD-r²SCAN": 2.88, "HISS": 2.96, "r²SCAN": 1.45}, "doubts_on_the_cross_section": "A value over 1.4e-14 cm² passes what s-wave scattering allows at 300 K, so it only shows that the capture is very fast.", "direct_multiphonon_cross_section_at_300_K_cm²": {"HSE06": 3.5e-13, "DD-r²SCAN": 3.1e-13, "HISS": 3.6e-13, "r²SCAN": 7.1e-14}, "its_range_among_the_hybrids_in_decades": 0.1, "in_HSE06": {"coupling_eV_per_u½Å": 0.027, "coupling_taken_at": "Ba_Hf–F_i(0)", "Sommerfeld_factor_at_300_K": 15.0, "coefficient_at_300_K_cm³_per_s": 2.3e-06, "cross_section_cm²": {"150 K": 8e-13, "450 K": 2.1e-13}, "its_activation_energy_near_300_K_eV": -0.03}}, "agreement_between_methods": {"the_level_lies": {"in the gap's lower half": "HSE06, DD-r²SCAN, HISS and r²SCAN"}, "the_lower_barrier_on_the_curves_is": {"the hole's": "HSE06, DD-r²SCAN, HISS and r²SCAN"}, "the_electron's_capture_is": {"inverted": "HSE06, DD-r²SCAN, HISS and r²SCAN"}, "the_hole's_capture_is": {"not inverted": "HSE06 and r²SCAN", "inverted": "DD-r²SCAN and HISS"}, "range_of_λ_among_the_hybrids_as_percent_of_its_mean": 14}, "atoms_in_HSE06": {"orbital_that_takes_the_carrier": "By Löwdin's projections at x = 0.5 and one k-point, which can make like atoms differ, it has 56% on O6 (mostly p), 13% on O14 (mostly p) and 5% on Ba1 (mostly p), and 5% on the half of the atoms that is furthest from the defect.", "bonds_and_near_distances_that_change_most_Å_from_0_to_-1": ["O6–O14 2.34 → 2.65", "Hf4–O6 2.240 → 2.030", "O6–Hf3 2.089 → 1.936", "O15–Hf3 2.179 → 2.295", "O16–Hf3 2.083 → 2.162", "Hf4–O17 2.066 → 2.136", "Hf5–O11 2.229 → 2.163"], "columns": "atom | place at x = 0, in Å from the defect's middle | move to x = 1, in Å | moments at x = 0 and 1, in μB | Bader charges likewise", "nearest_atoms": ["F1 | -1.26 0.58 0.06 | 0.02 -0.03 -0.03 | 0.00 0.00 | -0.82 -0.82", "Ba1 | 1.10 0.97 0.14 | 0.03 -0.02 -0.03 | 0.06 0.00 | 1.59 1.57", "O1 | 0.16 -1.54 -0.20 | 0.02 -0.03 0.04 | 0.00 0.00 | -0.69 -0.69", "O2 | 0.00 -2.62 0.75 | -0.03 -0.03 0.03 | 0.00 0.00 | -0.79 -0.79", "Hf1 | -1.82 -1.47 0.49 | 0.00 0.00 -0.01 | 0.00 0.00 | 2.76 2.75", "O3 | -2.85 -0.45 -1.20 | -0.02 0.00 0.00 | 0.00 0.00 | -1.40 -1.40", "Hf2 | -1.32 0.80 -2.24 | 0.00 0.01 0.01 | 0.00 0.00 | 2.74 2.74", "O4 | -2.37 2.38 -1.02 | 0.00 -0.01 0.01 | 0.00 0.00 | -1.40 -1.40", "O5 | 2.10 -0.56 1.69 | 0.01 -0.01 0.02 | 0.01 0.00 | -1.38 -1.38", "O6 | 0.19 3.16 0.57 | -0.12 -0.18 0.21 | 0.68 0.00 | -0.90 -1.33", "O7 | 2.55 -0.56 -1.22 | 0.04 -0.04 -0.03 | 0.01 0.00 | -1.37 -1.38", "O8 | 0.37 1.82 -2.10 | 0.00 0.02 -0.01 | 0.00 0.00 | -1.34 -1.34", "O10 | 2.94 2.35 -1.06 | 0.01 0.01 -0.02 | 0.00 0.00 | -1.40 -1.40", "Hf3 | -1.80 3.81 0.46 | 0.13 -0.01 0.04 | 0.00 0.00 | 2.75 2.74", "O11 | -0.32 1.79 3.25 | -0.02 -0.01 0.08 | 0.01 0.00 | -1.37 -1.37", "Hf4 | 0.84 3.38 2.70 | -0.05 -0.04 -0.05 | 0.00 0.00 | 2.76 2.76", "O13 | -0.97 4.38 2.39 | -0.02 0.03 0.07 | 0.02 0.00 | -1.36 -1.36", "O14 | -0.50 5.27 -0.19 | -0.04 0.09 -0.03 | 0.17 0.00 | -1.27 -1.36", "O15 | -2.81 4.84 -1.17 | 0.00 0.00 -0.02 | 0.00 0.00 | -1.41 -1.41", "O16 | -3.27 4.90 1.45 | 0.01 -0.01 0.01 | 0.00 0.00 | -1.40 -1.41", "O17 | 1.46 4.78 4.09 | -0.01 0.00 -0.01 | 0.00 0.00 | -1.40 -1.41", "Hf5 | 0.38 1.14 5.27 | -0.01 0.01 0.01 | 0.00 0.00 | 2.77 2.77"]}, "curves_in_HSE06": {"columns": "x | Q in u½Å | the cell's energy in eV above its own minimum, of Ba_Hf–F_i(0) | of Ba_Hf–F_i(-1). Brackets mark a point that the curve leaves out, as one charge's electrons are changing their state there or before it, and a dash one that wasn't obtained.", "points": ["-1.67 | -4.91 | 2.596 | 7.260", "-1.22 | -3.59 | 1.396 | 5.192", "-0.80 | -2.35 | 0.599 | 3.486", "-0.40 | -1.17 | 0.147 | 2.141", "0.00 | 0.00 | 0.000 | 1.117", "0.25 | 0.74 | 0.057 | 0.634", "0.50 | 1.47 | 0.220 | 0.284", "0.75 | 2.21 | 0.457 | 0.071", "1.00 | 2.94 | (0.678) | 0.000", "1.35 | 3.98 | (0.890) | 0.142", "1.72 | 5.06 | – | 0.600", "2.10 | 6.18 | – | 1.397", "2.50 | 7.37 | – | 2.594"]}, "host_crystal": {"primitive_cell_Å": ["5.1136 0.0000 -0.0068", "0.0000 5.1816 0.0000", "-0.8647 0.0000 5.2237"], "supercell_matrix": [[-1, 2, -1], [1, 2, 1], [2, -1, -1]], "nearest_image_Å": 12.4, "means_over_directions_in_r²SCAN": {"optical_permittivity": 4.55, "static_permittivity": 17.6, "mean_longitudinal_optical_phonon_meV": 83}, "masses_of_one_band_and_valley_in_HSE06": {"electron": {"density_of_states": 1.6, "harmonic_mean": 1.3}, "hole": {"density_of_states": 3.1, "harmonic_mean": 2.7}}}, "notes_on_the_results": {"notes_with_values_in_HSE06_unless_they_name_another_method": ["The search for starts, in HSE06 or r²SCAN, met a state a little under its own lowest Ba_Hf–F_i(0), at this charge or another, in which the host had rearranged further or another defect had formed. That state wasn't taken as a start."]}, "run_times": ["HSE06 relaxation and search for lower electronic states in our DFT code, 3 runs (145 atoms): 29 to 40 s each on one H100.", "HSE06 in our DFT code: both charges' relaxations, the points of both curves, and the searches for lower electronic states (145 atoms): 230 s on one H100.", "HSE06 relaxation of the perfect supercell, and band edges in the primitive cell, in our DFT code (144 atoms): 19 s on one H200.", "HSE06 electron–phonon couplings with the band edges in our DFT code (145 atoms): 171 s on one H100.", "DD-r²SCAN in our DFT code: both charges' relaxations, the points of both curves, and the searches for lower electronic states (145 atoms): 380 s on one H100.", "DD-r²SCAN relaxation of the perfect supercell, and band edges in the primitive cell, in our DFT code (144 atoms): 26 s on one H200.", "HISS in our DFT code: both charges' relaxations, the points of both curves, and the searches for lower electronic states (145 atoms): 402 s on one H100.", "HISS relaxation of the perfect supercell, and band edges in the primitive cell, in our DFT code (144 atoms): 49 s on one H200.", "r²SCAN in our DFT code: both charges' relaxations, the points of both curves, and the searches for lower electronic states (145 atoms): 1,378 s on 32 vCPUs (Intel Xeon 6975P-C).", "r²SCAN relaxation of the perfect supercell, and band edges in the primitive cell, in our DFT code (144 atoms): 21 s on 32 vCPUs (AMD EPYC)."]}